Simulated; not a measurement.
{"formula": "CaIrBO5", "space_group": "P-1", "property": "Bader charges", "method": {"name": "r²SCAN, with Bader's analysis of the density", "program": "our DFT code", "known_error": "In our tests on over 100 crystals, our DFT code's and VASP's mean charges of an element differed by 0.01 e in the median, and by about 0.3 e at most, in perchlorates, where our DFT code's match a calculation with all the electrons."}, "notes": ["Sites are numbered by element in the order of the structure's list, and are given only where an element's atoms differ by 0.05 e or more.", "A Bader charge is not an oxidation state: in a salt it's usually smaller, and in an alloy it also counts how the atoms share the space.", "Our own script averages the atoms' charges, and gives any maximum of the density on a bond between two like atoms of a non-metal or metalloid to those atoms.", "Electrons between the atoms, as in an electride, count as an atom's unless the density has a maximum there.", "The values leave out spin–orbit coupling.", "The remaining notes are on the crystal's structure and ground state.", "Without a U, r²SCAN can turn an insulating oxide or halide with moments into a metal.", "The magnetic orders were compared without spin–orbit coupling, which is strong on Ir, and can change which is lowest.", "r²SCAN can give a metal moments that are too large, or that the real one lacks, and can choose the wrong order."], "caution": "The crystal's structure or ground state is in some doubt; see the notes after the results.", "structure": {"cell": {"a": 5.241, "b": 5.25, "c": 6.937, "alpha": 104.21, "beta": 104.39, "gamma": 106.68}, "sites": [["Ca", "2i", 0.3356, 0.6391, 0.2927], ["Ir", "1a", 0, 0, 0], ["Ir", "1b", 0, 0, 0.5], ["B", "2i", 0.313, 0.6998, 0.7497], ["O", "2i", 0.0706, 0.9002, 0.2463], ["O", "2i", 0.1233, 0.6898, 0.8713], ["O", "2i", 0.2376, 0.415, 0.5771], ["O", "2i", 0.3309, 0.9083, 0.6396], ["O", "2i", 0.3972, 0.252, 0.105]], "relaxed_in": "r²SCAN", "starting_structure": "a calculated one from the Alexandria database"}, "values": {"mean_charges_e": {"Ca": 1.62, "Ir": 2.06, "B": 2.42, "O": -1.22}, "charges_of_unlike_sites_e": {"Ir1": 2.1, "Ir2": 2.02, "O1": -0.93, "O2": -1.31, "O3": -1.29, "O4": -1.32, "O5": -1.24}, "mean_basin_volumes_Å3": {"Ca": 11.1, "Ir": 11.3, "B": 1.3, "O": 11.9}}, "ground_state": {"method": "r²SCAN", "program": "our DFT code", "energy_above_hull_meV_per_atom": 79, "magnetic_order": "antiferromagnetic"}, "notes_on_the_results": {"notes": ["The remaining notes are on the crystal's structure and ground state.", "The crystal's relaxation began in space group C2/c with 16 atoms in the primitive cell, and didn't keep that symmetry.", "Against the structure on which the magnetic orders were first compared, the lowest one's relaxation shifts atoms by up to 0.34 Å.", "Spin–orbit coupling takes the ground state's density of states at the Fermi level from 0.19 to 0.24 per eV per atom.", "By the formula's charges, its Ir has four 5d electrons, and in an octahedron spin–orbit coupling usually leaves such an ion with no moment (J = 0). So the real crystal may well have no moments on Ir, and no order of them. In our tests K₂OsBr₆ and Ba₂YIrO₆ kept their moments even with the coupling, though both are really non-magnetic (Warzanowski et al., doi:10.1103/PhysRevB.108.125120, 2023; and Hammerath et al., arXiv:1707.06027, 2017)."]}, "run_times": {"this_property": ["Our DFT code, r²SCAN single point with Bader charges (32 atoms, 336 k-points, spin-polarised): 3.8 min on 16 vCPUs (AMD EPYC)."]}}